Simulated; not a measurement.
{"series": "Permittivity and gap: Ruddlesden–Popper Sr₂TiO₄ with n times 1 La for Sr and 1 Sc for Ti, in the lowest arrangement found, stress-free", "what_changes": "the share", "about": "These values are gathered from the members' own records, and the series may have further members that aren't given here. A pair of members is compared in the methods that have both. The methods disagree on it if two put it in opposite orders, each by more than any stated margin, and it's otherwise too close to tell if one is within that margin. Signs are counted likewise. A percentage is null where the mean size is within the margin. Agreement between methods doesn't show that they're right.", "quantities": [{"quantity": "1000 over the mean static permittivity", "methods_and_checks": [{"for": ["n = 0"], "about": "DFT in VASP at 0 K, in small ordered cells, from structures that the learned potential PET-MAD proposed. Each functional has its own relaxations. A ferroelectric cell's permittivity is that of one frozen domain. So a dopant or strain that makes it more polar can lower it here, and yet raise it at room temperature, by bringing the Curie point nearer. No such permittivity has a check against measurements. Of the checks against measurements that bear on such cells, r²SCAN+rVV10 passed 2 and missed 2, as the members' records say."}, {"for": ["n = 1 in 4 formula units, Sr₇LaTi₃ScO₁₆", "n = 2 in 4 formula units, Sr₆La₂Ti₂Sc₂O₁₆"], "about": "DFT in VASP at 0 K, in small ordered cells, from structures that the learned potential PET-MAD proposed. Each functional has its own relaxations. A ferroelectric cell's permittivity is that of one frozen domain. So a dopant or strain that makes it more polar can lower it here, and yet raise it at room temperature, by bringing the Curie point nearer. No such permittivity has a check against measurements. Of the checks against measurements that bear on such cells, r²SCAN+rVV10 passed 2 and missed 3, as the members' records say. It missed the check of changes with doping and alloying. A doped cell is one arrangement in one shape of cell, either of which can decide the sign of a change."}], "members": [{"member": "n = 0", "r²SCAN+rVV10": 18.8, "PBEsol": 15.4, "LDA": 19.5}, {"member": "n = 1 in 4 formula units, Sr₇LaTi₃ScO₁₆", "note": "As the cell repeats, its added La and Sc atoms form endless rows of sites under 4 Å apart. By formal charges, its ions' shifts give a polarisation in µC/cm² of 3.9 in r²SCAN+rVV10, 4.3 in PBEsol and 4.1 in the LDA. Its own record lists a doubt.", "r²SCAN+rVV10": 19.4, "PBEsol": 15.1, "LDA": 21.1}, {"member": "n = 2 in 4 formula units, Sr₆La₂Ti₂Sc₂O₁₆", "note": "As the cell repeats, its added La and Sc atoms form endless rows of sites under 4 Å apart. By formal charges, its ions' shifts give a polarisation in µC/cm² of 5.8 in r²SCAN+rVV10, 6.3 in PBEsol and 6 in the LDA.", "r²SCAN+rVV10": 38.7, "PBEsol": 37.4, "LDA": 39.7}], "agreement": {"margin": 0.5, "all methods": {"on_each_member's_sign": {"agree": 3, "disagree": 0}, "on_each_pair's_order": {"agree": 2, "disagree": 0, "too_close_to_tell": 1}}, "PBEsol against r²SCAN+rVV10": {"on_each_member's_sign": {"agree": 3, "disagree": 0}, "on_each_pair's_order": {"agree": 2, "disagree": 0, "too_close_to_tell": 1}, "mean_difference": -3.0, "mean_absolute_difference_as_percent_of_the_mean_size": 11.7, "mean_absolute_difference_in_changes_between_members_as_percent_of_their_mean_size": 15.1}, "LDA against r²SCAN+rVV10": {"on_each_member's_sign": {"agree": 3, "disagree": 0}, "on_each_pair's_order": {"agree": 3, "disagree": 0}, "mean_difference": 1.13, "mean_absolute_difference_as_percent_of_the_mean_size": 4.4, "mean_absolute_difference_in_changes_between_members_as_percent_of_their_mean_size": 5.0}}}, {"quantity": "the permittivity between fields of ±1 MV/cm along the most polarisable axis", "methods_and_checks": [{"for": ["n = 0"], "about": "DFT in VASP at 0 K, in small ordered cells, from structures that the learned potential PET-MAD proposed. Each functional has its own relaxations. Of the checks against measurements that bear on such cells, r²SCAN+rVV10 passed none and missed 1, as the members' records say."}, {"for": ["n = 1 in 4 formula units, Sr₇LaTi₃ScO₁₆", "n = 2 in 4 formula units, Sr₆La₂Ti₂Sc₂O₁₆"], "about": "DFT in VASP at 0 K, in small ordered cells, from structures that the learned potential PET-MAD proposed. Each functional has its own relaxations. Of the checks against measurements that bear on such cells, r²SCAN+rVV10 passed none and missed 1, as the members' records say. A doped cell is one arrangement in one shape of cell, either of which can decide the sign of a change."}], "members": [{"member": "n = 0", "r²SCAN+rVV10": 67.4, "PBEsol": 82.1, "LDA": 65.8}, {"member": "n = 1 in 4 formula units, Sr₇LaTi₃ScO₁₆", "note": "As the cell repeats, its added La and Sc atoms form endless rows of sites under 4 Å apart. Its own record lists a doubt.", "r²SCAN+rVV10": 61.1, "PBEsol": 73.1, "LDA": 58.2}, {"member": "n = 2 in 4 formula units, Sr₆La₂Ti₂Sc₂O₁₆", "note": "As the cell repeats, its added La and Sc atoms form endless rows of sites under 4 Å apart.", "r²SCAN+rVV10": 29.0, "PBEsol": 29.9, "LDA": 28.1}], "agreement": {"margin": 2.0, "all methods": {"on_each_member's_sign": {"agree": 3, "disagree": 0}, "on_each_pair's_order": {"agree": 3, "disagree": 0}}, "PBEsol against r²SCAN+rVV10": {"on_each_member's_sign": {"agree": 3, "disagree": 0}, "on_each_pair's_order": {"agree": 3, "disagree": 0}, "mean_difference": 9.2, "mean_absolute_difference_as_percent_of_the_mean_size": 17.5, "mean_absolute_difference_in_changes_between_members_as_percent_of_their_mean_size": 35.9}, "LDA against r²SCAN+rVV10": {"on_each_member's_sign": {"agree": 3, "disagree": 0}, "on_each_pair's_order": {"agree": 3, "disagree": 0}, "mean_difference": -1.8, "mean_absolute_difference_as_percent_of_the_mean_size": 3.4, "mean_absolute_difference_in_changes_between_members_as_percent_of_their_mean_size": 5.2}}}, {"quantity": "the gap, in eV", "methods_and_checks": [{"for": ["n = 0"], "about": "DFT in VASP at 0 K, in small ordered cells, from structures that the learned potential PET-MAD proposed. Each functional has its own relaxations, but for the hybrids and any G₀W₀, which are on the r²SCAN+rVV10 structures. Of the checks against measurements that bear on such cells, HSE06 passed 1 and missed none, as the members' records say."}, {"for": ["n = 1 in 4 formula units, Sr₇LaTi₃ScO₁₆", "n = 2 in 4 formula units, Sr₆La₂Ti₂Sc₂O₁₆"], "about": "DFT in VASP at 0 K, in small ordered cells, from structures that the learned potential PET-MAD proposed. Each functional has its own relaxations, but for the hybrids and any G₀W₀, which are on the r²SCAN+rVV10 structures. Of the checks against measurements that bear on such cells, HSE06 passed 1 and missed none, as the members' records say. A doped cell is one arrangement in one shape of cell, either of which can decide the sign of a change."}], "members": [{"member": "n = 0", "r²SCAN+rVV10": 2.43, "PBEsol": 2.0, "LDA": 1.99, "HSE06": 3.55, "dielectric-dependent hybrid": 3.82, "G₀W₀": 4.24}, {"member": "n = 1 in 4 formula units, Sr₇LaTi₃ScO₁₆", "note": "As the cell repeats, its added La and Sc atoms form endless rows of sites under 4 Å apart. Its own record lists a doubt.", "r²SCAN+rVV10": 2.3, "PBEsol": 1.87, "LDA": 1.83, "HSE06": 3.43, "dielectric-dependent hybrid": 3.75}, {"member": "n = 2 in 4 formula units, Sr₆La₂Ti₂Sc₂O₁₆", "note": "As the cell repeats, its added La and Sc atoms form endless rows of sites under 4 Å apart.", "r²SCAN+rVV10": 3.43, "PBEsol": 2.93, "LDA": 2.91, "HSE06": 4.64, "dielectric-dependent hybrid": 5.02}], "agreement": {"margin": 0.02, "all methods": {"on_each_member's_sign": {"agree": 3, "disagree": 0}, "on_each_pair's_order": {"agree": 3, "disagree": 0}}, "PBEsol against r²SCAN+rVV10": {"on_each_member's_sign": {"agree": 3, "disagree": 0}, "on_each_pair's_order": {"agree": 3, "disagree": 0}, "mean_difference": -0.453, "mean_absolute_difference_as_percent_of_the_mean_size": 16.7, "mean_absolute_difference_in_changes_between_members_as_percent_of_their_mean_size": 6.2}, "LDA against r²SCAN+rVV10": {"on_each_member's_sign": {"agree": 3, "disagree": 0}, "on_each_pair's_order": {"agree": 3, "disagree": 0}, "mean_difference": -0.477, "mean_absolute_difference_as_percent_of_the_mean_size": 17.5, "mean_absolute_difference_in_changes_between_members_as_percent_of_their_mean_size": 7.1}, "HSE06 against r²SCAN+rVV10": {"on_each_member's_sign": {"agree": 3, "disagree": 0}, "on_each_pair's_order": {"agree": 3, "disagree": 0}, "mean_difference": 1.15, "mean_absolute_difference_as_percent_of_the_mean_size": 42.4, "mean_absolute_difference_in_changes_between_members_as_percent_of_their_mean_size": 8.0}, "dielectric-dependent hybrid against r²SCAN+rVV10": {"on_each_member's_sign": {"agree": 3, "disagree": 0}, "on_each_pair's_order": {"agree": 3, "disagree": 0}, "mean_difference": 1.48, "mean_absolute_difference_as_percent_of_the_mean_size": 54.3, "mean_absolute_difference_in_changes_between_members_as_percent_of_their_mean_size": 17.7}}}]}